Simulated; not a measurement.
{"title": "Co-reactant's ligand exchange, on α-cristobalite SiO₂(101) with 4.9 single silanols per nm²: first Hf(NEtMe)₄ binds at O–H and loses NEtMe as HNEtMe; and in this step glycol replaces the grafted group's NEtMe with OCH₂CH₂OH, releasing HNEtMe", "sort": "co-reactant's ligand exchange", "process": "Steps of this sort occur in a co-reactant's half-cycle of atomic layer deposition. These molecules and this surface are one of many combinations that were calculated for comparison, and need not be a working process.", "equation": "O–Hf(NEtMe)₃* + glycol → O–Hf(NEtMe)₂(OCH₂CH₂OH)* + HNEtMe", "notation": "A star marks what is bound to the surface. The atoms before a grafted atom count the surface's hydrogens that its ligands have taken, and it may be bonded to more. NEtMe is ethylmethylamido.", "surface": "α-cristobalite SiO₂(101) with 4.9 single silanols per nm², carrying the product of O–H* + Hf(NEtMe)₄ → O–Hf(NEtMe)₃* + HNEtMe. Its Hf atom is bonded to one O and one OH of the face's own", "molecules": ["Hf(NEtMe)₄, tetrakis(ethylmethylamido)hafnium (TEMAH)", "glycol, ethylene glycol", "HNEtMe, ethylmethylamine"], "series": [{"series": "on α-cristobalite SiO₂(101) with 4.9 single silanols per nm²: first HfL₄ binds at O–H and loses L as HL; and in this step glycol replaces the grafted group's L with OCH₂CH₂OH, releasing HL", "what_changes": "the ligand L", "here": "NEtMe"}, {"series": "on α-cristobalite SiO₂(101) with 4.9 single silanols per nm²: first Hf(NEtMe)₄ binds at O–H and loses NEtMe as HNEtMe; and in this step HY replaces the grafted group's NEtMe with Y, releasing HNEtMe", "what_changes": "the molecule HY", "here": "glycol"}], "method": {"slab": "The slab was cut from the bulk crystal, with two sheets of tetrahedra. Its lowest layers are held at the bulk's places, and their cut bonds are capped with H. Its top was annealed with the learned potential PET-MAD-S 1.6, and r²SCAN+rVV10 then chose among several forms. The cell has r²SCAN+rVV10's own lattice constants. For this record DFT relaxed all but the 40 held atoms of the slab's 148 (HfSi₃₂C₉H₃₉N₃O₆₄), in a periodic cell of 12.86 by 12.86 Å at 99° (1.63 nm²) that is 27.5 Å high.", "dft": "Plane-wave PAW DFT in our DFT code, with a cutoff of 540 eV (around which the plane waves fade out), the Γ point alone, Gaussian smearing of 0.01 eV and a dipole correction. Each gas is one molecule in a box, at the same cutoff. Structures were converged on r²SCAN+rVV10's own forces, to 0.03 eV/Å unless a doubt says otherwise, by our optimiser, in which a learned potential only chooses the next point. Each energy is then a single point with a search for lower electronic states, magnetic ones included. The values in HSE06-D3(BJ), rev-vdW-DF2, RPBE and ωB97M-V are such single points on r²SCAN+rVV10's structures, and not those methods' own minima or saddles. RPBE has no dispersion term, so can put a state that dispersion binds, as it does a large adsorbed molecule, far too high.", "search": "Paths were searched with the potential PET-MAD (PET-MAD-S 1.6, learned from r²SCAN without spin), with D3(BJ) added. From 9 choices of reacting atoms it relaxed 262 poses with the bonds half made, tried to climb from 35 of them to saddles, and drove the bonds from 20 other starts, and found 26 paths, repeats included. The choices were of these sorts: at the grafted Hf, with the molecule's hydrogen going straight to the NEtMe; at the grafted Hf, with the molecule's proton passed on by an OH bonded to one Si; at the grafted Hf, with the molecule's proton passed on by an OH bonded to one Hf and one Si. A second learned potential made 178 further searches for saddles and relaxed 200 poses of the adsorbed gas. 5 of the lowest paths were then tried in DFT. The record gives one that runs downhill from the gas if there is one, and otherwise the lowest, preferring those without side reactions. Each saddle has a negative curvature in DFT, and was followed down on both sides. A lower path, or another reaction altogether, may exist. Any barrier between the gas and the path's start wasn't searched for in DFT.", "zero_point_terms": "They are harmonic, from the vibrations of 19 atoms at and around the reacting bonds, with all the others held. Each is for r²SCAN+rVV10's own states, and needn't suit a method whose value is between others. None is given for a value whose free molecule isn't wholly among those atoms.", "warnings": "The optimiser's points go through the program's interface for dynamics, which can warn of a trajectory's energy whenever the search jumps to an unrelated structure. A real change of electronic state at a given structure shows against its single point, and is then listed as a doubt."}, "known_errors": ["This sort of step missed our check against measurements. Against 4 measured apparent activation energies, of silanes with silica's OH and of water with Al–CH₃, with zero-point terms added, r²SCAN+rVV10 was off by 0.27 eV on average (31% of their mean size), and too low in 2. On the same structures the error was 0.26 eV (30%) in HSE06-D3(BJ), 0.28 eV (33%) in rev-vdW-DF2, 0.48 eV (56%) in RPBE. Of 5 differences over 0.3 eV between those cases, r²SCAN+rVV10 had the right sign in 3, and was off by 0.45 eV (55%) on average. One reference was measured in supercritical CO₂, and one is our slope through two measured rates. No barrier of a metal precursor, or on a nitride, was checked. As a rough test of energies, one molecule's ligand exchanges in r²SCAN+rVV10 released this share of a whole cycle's measured heat, which includes the film's condensation: 72% for Al₂O₃.", "In 97 random steps of this kind, searched with one potential, a second search with twice the tries found a path more than 0.1 eV lower, or one with no barrier, in 16, where barriers averaged 0.9 eV. Three slower ones hadn't ended, and neither search can find a mechanism that wasn't among its routes.", "On our structures, mostly of non-metals, VASP's single points repeated 133 of r²SCAN+rVV10's barriers to 0.008 eV on average (1% of their mean size), and 159 reaction energies to 0.012 eV (1%). A finer k-mesh moved such values by under 0.01 eV on average (under 1%), and by 0.17 eV at most.", "Energies are electronic ones, extrapolated to no smearing, with no zero-point, thermal or entropy terms and no spin–orbit coupling. They hold for this slab and coverage, and the slab's size wasn't varied for this case."], "reacting_bonds": {"site_and_mechanism": "at the grafted Hf, with the molecule's hydrogen going straight to the NEtMe", "bonds_to_form": ["H153–N115", "Hf112–O149"], "bonds_to_break": ["O149–H153"], "bonds_free_to_break_or_stay": ["Hf112–N115"]}, "outcome": "One saddle was found on the path. The path's largest rise is from the path's end to the products apart.", "values": [{"quantity": "barrier", "definition": "The energy of the saddle less that of the adsorbed complex. The path itself starts 0.15 eV above the latter, and no barrier between those two was calculated.", "eV": {"r²SCAN+rVV10": 0.18, "HSE06-D3(BJ)": 0.29, "rev-vdW-DF2": 0.22, "RPBE": 0.41, "ωB97M-V": 0.22}, "agreement": "The slab's 4 methods with dispersion span 0.11 eV, or 61% of r²SCAN+rVV10's value.", "zero_point_term_to_add_eV": {"r²SCAN+rVV10": -0.08}}, {"quantity": "saddle's energy from the gas", "definition": "The energy of the saddle less that of the reactants apart. It's negative where the saddle lies below the gas's level.", "eV": {"r²SCAN+rVV10": -0.88, "HSE06-D3(BJ)": -0.69, "rev-vdW-DF2": -0.73, "RPBE": 0.45, "ωB97M-V": -0.81}, "agreement": "The slab's 4 methods with dispersion agree on the sign, and span 0.19 eV, or 22% of r²SCAN+rVV10's value. RPBE, without dispersion, has the opposite sign to r²SCAN+rVV10."}, {"quantity": "reverse barrier", "definition": "The energy of the saddle less that of the path's end.", "eV": {"r²SCAN+rVV10": 1.0, "HSE06-D3(BJ)": 1.12, "rev-vdW-DF2": 1.09, "RPBE": 1.53, "ωB97M-V": 1.0}, "agreement": "The slab's 4 methods with dispersion span 0.12 eV, or 12% of r²SCAN+rVV10's value.", "zero_point_term_to_add_eV": {"r²SCAN+rVV10": -0.1}}, {"quantity": "largest rise", "definition": "Each method's own largest rise from one state to a later one, between the reactants and the products, among the states that it calculated. In r²SCAN+rVV10 it's from the path's end to the products apart.", "eV": {"r²SCAN+rVV10": 0.93, "HSE06-D3(BJ)": 0.94, "rev-vdW-DF2": 0.91, "RPBE": 0.45, "ωB97M-V": 0.89}, "agreement": "The slab's 4 methods with dispersion span 0.05 eV, or 5% of r²SCAN+rVV10's value."}, {"quantity": "adsorption energy", "definition": "The energy of the adsorbed complex less that of the reactants apart. It's negative where the gas binds, before it reacts. Only places near the reacting sites were searched.", "eV": {"r²SCAN+rVV10": -1.06, "HSE06-D3(BJ)": -0.99, "rev-vdW-DF2": -0.95, "RPBE": 0.04, "ωB97M-V": -1.03}, "agreement": "The slab's 4 methods with dispersion agree on the sign, and span 0.11 eV, or 10% of r²SCAN+rVV10's value. RPBE, without dispersion, has the opposite sign to r²SCAN+rVV10."}, {"quantity": "reaction energy", "definition": "The energy of the products apart less that of the reactants apart. It's negative where the step releases energy. The surface after was relaxed from this path's end, and may not be in its lowest form.", "eV": {"r²SCAN+rVV10": -0.95, "HSE06-D3(BJ)": -0.87, "rev-vdW-DF2": -0.91, "RPBE": -0.95, "ωB97M-V": -0.92}, "agreement": "The slab's 4 methods with dispersion agree on the sign, and span 0.08 eV, or 8% of r²SCAN+rVV10's value. RPBE, without dispersion, has the same sign as r²SCAN+rVV10."}, {"quantity": "reaction energy to the lowest product found", "definition": "The same equation's energy, to the lowest product of a separate search over sites and conformers, which a learned potential proposed and DFT relaxed. No path to that product was calculated. This case's series take this value. Its route or site, before it relaxed: at the grafted Hf, with the molecule's proton passed on by an OH bonded to one Hf and one Si. In it O104 is bonded to H153, Si81 and Hf112; Hf112 is bonded to O149, O98, N127, N115 and O104; O149 is bonded to C150 and Hf112; H153 is bonded to O104.", "eV": {"r²SCAN+rVV10": -1.33, "HSE06-D3(BJ)": -1.27, "rev-vdW-DF2": -1.31, "RPBE": -1.4, "ωB97M-V": -1.26}, "agreement": "The slab's 4 methods with dispersion agree on the sign, and span 0.07 eV, or 5% of r²SCAN+rVV10's value. RPBE, without dispersion, has the same sign as r²SCAN+rVV10."}, {"quantity": "reaction energy before anything leaves", "definition": "The energy of the path's end less that of the reactants apart.", "eV": {"r²SCAN+rVV10": -1.88, "HSE06-D3(BJ)": -1.81, "rev-vdW-DF2": -1.81, "RPBE": -1.08, "ωB97M-V": -1.81}, "agreement": "The slab's 4 methods with dispersion agree on the sign, and span 0.07 eV, or 4% of r²SCAN+rVV10's value. RPBE, without dispersion, has the same sign as r²SCAN+rVV10."}, {"quantity": "desorption energy of what leaves", "definition": "The energy of the products apart less that of the path's end. It includes the surface's relaxation afterwards, and no barrier to it was searched for.", "eV": {"r²SCAN+rVV10": 0.93, "HSE06-D3(BJ)": 0.94, "rev-vdW-DF2": 0.91, "RPBE": 0.13, "ωB97M-V": 0.89}, "agreement": "The slab's 4 methods with dispersion agree on the sign, and span 0.05 eV, or 5% of r²SCAN+rVV10's value. RPBE, without dispersion, has the same sign as r²SCAN+rVV10."}], "rate_constants": {"about": "log₁₀ of rates in s⁻¹ over one saddle at one site, by harmonic transition-state theory. Each takes its method's energies, and r²SCAN+rVV10's quantum vibrations of the atoms that the zero-point terms cover, with those under 50 cm⁻¹ raised to that. The spread is that of the methods with dispersion. It isn't the whole error, since tunnelling, other paths, anharmonic motion and the other atoms' entropy are left out. None is given where a barrier is too low for the theory, or from a molecule that the method binds by under 3kT. They haven't been checked against measurements, and aren't rates of growth or etching.", "tables": [{"of": "From the adsorbed complex over the saddle. The molecule can desorb instead, so this doesn't rank gases by how readily they react. Another stretch of the step rises by more than this barrier, so the whole step can be slower.", "rates": [{"celsius": 100, "log10_per_second": {"r²SCAN+rVV10": 11.2, "HSE06-D3(BJ)": 9.6, "rev-vdW-DF2": 10.6, "RPBE": null, "ωB97M-V": 10.5}, "spread_in_decades": 1.6}, {"celsius": 200, "log10_per_second": {"r²SCAN+rVV10": 11.4, "HSE06-D3(BJ)": 10.2, "rev-vdW-DF2": 11.0, "RPBE": null, "ωB97M-V": 10.9}, "spread_in_decades": 1.2}, {"celsius": 300, "log10_per_second": {"r²SCAN+rVV10": 11.6, "HSE06-D3(BJ)": 10.6, "rev-vdW-DF2": 11.2, "RPBE": null, "ωB97M-V": 11.2}, "spread_in_decades": 1.0}, {"celsius": 400, "log10_per_second": {"r²SCAN+rVV10": 11.7, "HSE06-D3(BJ)": 10.8, "rev-vdW-DF2": 11.4, "RPBE": null, "ωB97M-V": 11.4}, "spread_in_decades": 0.9}]}, {"of": "Backwards from the path's end over the saddle. The molecule can desorb instead, so this doesn't rank gases by how readily they react.", "rates": [{"celsius": 100, "log10_per_second": {"r²SCAN+rVV10": 0.2, "HSE06-D3(BJ)": -1.4, "rev-vdW-DF2": -1.0, "RPBE": null, "ωB97M-V": 0.1}, "spread_in_decades": 1.6}, {"celsius": 200, "log10_per_second": {"r²SCAN+rVV10": 2.8, "HSE06-D3(BJ)": 1.5, "rev-vdW-DF2": 1.8, "RPBE": null, "ωB97M-V": 2.7}, "spread_in_decades": 1.3}, {"celsius": 300, "log10_per_second": {"r²SCAN+rVV10": 4.4, "HSE06-D3(BJ)": 3.4, "rev-vdW-DF2": 3.7, "RPBE": null, "ωB97M-V": 4.4}, "spread_in_decades": 1.0}, {"celsius": 400, "log10_per_second": {"r²SCAN+rVV10": 5.6, "HSE06-D3(BJ)": 4.8, "rev-vdW-DF2": 5.0, "RPBE": null, "ωB97M-V": 5.6}, "spread_in_decades": 0.8}]}]}, "states": {"about": "All of these are r²SCAN+rVV10's, unless a key names another method. An atom's number is its place in the cell, and a bonded neighbour is any atom within about 1.3 times the sum of the covalent radii, which at a saddle can be a mere contact. Energies count from the surface before the step, with any arriving gas far away. An imaginary wavenumber is from DFT's curvature along a direction that the optimiser's model gave, so its size is a lower limit. Stiff vibrations are the harmonic ones above 1300 cm⁻¹, of the atoms around the reacting bonds alone. A slab's gap and edges are those of the whole thin slab at its k-points, surface states and underside included, so they aren't the material's own. Where a molecule has no bound empty level, its LUMO is a state of its box. The dipole is the whole cell's, and is positive where its positive end is on top.", "in_order": [{"state": "the surface before the step", "is": "a minimum", "lengths_Å": {"Hf112–N115": 2.11}, "bonded_neighbours_Å": {"Hf112": "O98 1.99, O104 2.53, N127 2.03, N139 2.04, N115 2.11", "N115": "C116 1.46, C114 1.48, Hf112 2.11"}, "bader_charges_e": {"Hf112": 2.52, "N115": -1.26}, "gap_eV": {"r²SCAN+rVV10": 3.57, "HSE06-D3(BJ)": 4.36}, "band_edges_from_the_vacuum_eV": {"r²SCAN+rVV10": {"highest_filled": -4.76, "lowest_empty": -1.2}, "HSE06-D3(BJ)": {"highest_filled": -5.38, "lowest_empty": -1.02}}, "dipole_e_Å": 0.29}, {"state": "the arriving gas", "is": "a molecule of C₂H₆O₂", "lengths_Å": {"O149–H153": 0.96}, "stiff_vibrations_per_cm": [1356, 1421, 1489, 2980, 3081, 3785], "bonded_neighbours_Å": {"O149": "H153 0.96, C150 1.42", "H153": "O149 0.96"}, "bader_charges_e": {"O149": -1.12, "H153": 0.57}, "homo_lumo_gap_eV": {"r²SCAN+rVV10": 6.21, "HSE06-D3(BJ)": 6.84}}, {"state": "the adsorbed complex", "is": "a minimum off the path, the lowest that was found with the gas whole, which may lie at another site", "energy_eV": -1.06, "lengths_Å": {"O149–H153": 0.97, "O152–H108": 1.64, "O149–H103": 1.82}, "bonded_neighbours_Å": {"H103": "O100 0.98", "H108": "O104 1.00", "O149": "H153 0.97, C150 1.43", "O152": "H158 0.97, C151 1.43", "H153": "O149 0.97"}, "bader_charges_e": {"H103": 0.64, "H108": 0.67, "O149": -1.16, "O152": -1.18, "H153": 0.6, "sum over the atoms from the gas": 0.03}, "gap_eV": {"r²SCAN+rVV10": 3.48, "HSE06-D3(BJ)": 4.31}, "dipole_e_Å": 0.31}, {"state": "the path's start", "is": "a minimum", "energy_eV": -0.9, "lengths_Å": {"H153–N115": 1.98, "Hf112–O149": 2.41, "O149–H153": 0.98, "Hf112–N115": 2.24}}, {"state": "the saddle", "is": "a saddle", "energy_eV": -0.88, "lengths_Å": {"H153–N115": 1.55, "Hf112–O149": 2.3, "O149–H153": 1.06, "Hf112–N115": 2.29}, "angles_deg": {"O149–H153–N115": 149, "Hf112–N115–H153": 69, "H153–O149–Hf112": 75, "N115–Hf112–O149": 67}, "imaginary_wavenumber_per_cm": 159, "bonded_neighbours_Å": {"Hf112": "O98 1.98, O149 2.30, O104 2.37, N127 2.03, N139 2.12, N115 2.29, H153 2.27", "N115": "C116 1.47, C114 1.48, Hf112 2.29", "O149": "H153 1.06, C150 1.42, Hf112 2.30", "H153": "O149 1.06, Hf112 2.27"}, "bader_charges_e": {"Hf112": 2.6, "N115": -1.25, "O149": -1.23, "H153": 0.58}, "gap_eV": {"r²SCAN+rVV10": 3.64, "HSE06-D3(BJ)": 4.38}, "dipole_e_Å": 0.52}, {"state": "the path's end", "is": "a minimum", "energy_eV": -1.88, "lengths_Å": {"H153–N115": 1.02, "Hf112–O149": 1.98, "O149–H153": 2.22, "Hf112–N115": 3.52}, "bonded_neighbours_Å": {"Hf112": "O149 1.98, O98 2.01, O104 2.33, N127 2.04, N139 2.07", "N115": "H153 1.02, C116 1.47, C114 1.47", "O149": "C150 1.39, Hf112 1.98", "H153": "N115 1.02"}, "bader_charges_e": {"Hf112": 2.58, "N115": -1.07, "O149": -1.26, "H153": 0.36}, "gap_eV": {"r²SCAN+rVV10": 3.81, "HSE06-D3(BJ)": 4.54}, "dipole_e_Å": 0.61}, {"state": "the surface after the step", "is": "a minimum", "lengths_Å": {"Hf112–O149": 1.96}, "stiff_vibrations_per_cm": [1329, 1383, 1491, 2554, 2966, 2999], "bonded_neighbours_Å": {"Hf112": "O149 1.96, O98 2.03, O104 2.25, N139 2.06, N127 2.09", "O149": "C150 1.39, Hf112 1.96"}, "bader_charges_e": {"Hf112": 2.58, "O149": -1.25}, "gap_eV": {"r²SCAN+rVV10": 3.94, "HSE06-D3(BJ)": 4.75}, "band_edges_from_the_vacuum_eV": {"r²SCAN+rVV10": {"highest_filled": -5.1, "lowest_empty": -1.15}, "HSE06-D3(BJ)": {"highest_filled": -5.72, "lowest_empty": -0.97}}, "dipole_e_Å": 0.36}, {"state": "the leaving gas", "is": "a molecule of C₃H₉N", "lengths_Å": {"H153–N115": 1.01}, "bonded_neighbours_Å": {"N115": "H153 1.01, C116 1.45, C114 1.45", "H153": "N115 1.01"}, "bader_charges_e": {"N115": -1.03, "H153": 0.33}, "homo_lumo_gap_eV": {"r²SCAN+rVV10": 5.15, "HSE06-D3(BJ)": 5.6}}]}, "structures": {"about": "Positions in Å of the reacting groups and the atoms that hold them, with the vacuum along +z. The slab is periodic in its plane, so two bonded atoms may be printed a cell apart. The minima and saddles are r²SCAN+rVV10's.", "the path's start": "O98 1.68 11.23 13.79; O104 4.69 11.57 14.14; Hf112 2.73 11.30 15.46; C113 2.91 14.10 18.31; C114 2.19 14.14 16.96; N115 2.92 13.50 15.84; C116 4.02 14.39 15.44; H117 3.89 14.58 18.26; H118 3.02 13.08 18.67; H119 2.33 14.65 19.06; H120 1.22 13.66 17.06; H121 2.00 15.19 16.69; H122 3.65 15.39 15.22; H123 4.53 14.03 14.56; H124 4.79 14.52 16.22; N127 1.08 11.27 16.65; N139 3.28 9.25 15.73; O149 4.54 11.65 17.00; C150 5.88 11.46 17.49; C151 6.91 11.45 16.38; O152 6.57 10.42 15.45; H153 4.34 12.60 16.89; H154 5.88 10.50 18.01; H155 6.11 12.25 18.21; H156 7.90 11.27 16.81; H157 6.93 12.42 15.86; H158 7.35 9.95 15.09", "the saddle": "O98 1.70 11.22 13.80; O104 4.70 11.53 14.13; Hf112 2.77 11.25 15.46; C113 2.99 14.26 18.32; C114 2.33 14.20 16.94; N115 3.13 13.47 15.93; C116 4.17 14.37 15.41; H117 3.98 14.72 18.27; H118 3.10 13.26 18.74; H119 2.39 14.85 19.01; H120 1.36 13.72 17.03; H121 2.15 15.22 16.59; H122 3.77 15.10 14.69; H123 4.96 13.82 14.90; H124 4.65 14.95 16.21; N127 1.12 11.30 16.65; N139 3.27 9.20 15.71; O149 4.45 11.60 16.99; C150 5.77 11.50 17.50; C151 6.83 11.51 16.42; O152 6.55 10.45 15.50; H153 4.10 12.58 16.74; H154 5.83 10.57 18.07; H155 5.96 12.33 18.19; H156 7.81 11.37 16.87; H157 6.83 12.46 15.88; H158 7.35 10.02 15.15", "the path's end": "O98 1.80 11.12 13.84; O104 4.71 11.56 14.10; Hf112 2.93 11.04 15.50; C113 3.16 15.04 18.37; C114 2.37 15.06 17.07; N115 3.10 14.53 15.91; C116 4.22 15.38 15.46; H117 4.06 15.65 18.32; H118 3.46 14.01 18.62; H119 2.55 15.41 19.20; H120 1.47 14.46 17.18; H121 2.06 16.08 16.83; H122 3.83 16.36 15.19; H123 4.67 14.94 14.57; H124 5.00 15.51 16.22; N127 1.33 11.60 16.64; N139 3.21 9.01 15.75; O149 4.31 11.66 16.77; C150 5.55 11.78 17.39; C151 6.71 11.78 16.40; O152 6.56 10.61 15.56; H153 3.48 13.63 16.19; H154 5.69 10.94 18.09; H155 5.61 12.71 17.97; H156 7.66 11.74 16.94; H157 6.69 12.68 15.77; H158 7.40 10.30 15.21"}, "run_times": ["search for the lowest product with the learned potential PET-MAD and D3(BJ), 2 runs (158 to 161 atoms): 817 to 1,077 s each on 16 vCPUs (AMD EPYC, Intel Xeon).", "first guesses at the step's saddles with the learned potential PET-MAD and D3(BJ), 2 runs (158 to 161 atoms): 660 to 890 s each on 16 vCPUs (AMD EPYC, Intel Xeon).", "relaxations with a learned potential, and not DFT, 3 runs (145 to 158 atoms): 41 to 71 s each on one shared H100.", "checks of the proposed structures with the learned potential PET-MAD and D3(BJ), 3 runs (158 to 161 atoms): 67 to 1,567 s each on 8 vCPUs (AMD EPYC, Intel Xeon).", "r²SCAN+rVV10 relaxation in our DFT code, with the learned potential PET-MAD choosing the steps, 16 runs (112 to 158 atoms): 32 to 307 s each on 16 vCPUs (AMD EPYC, AMD EPYC 9755, Intel Xeon).", "r²SCAN+rVV10 single point in our DFT code, with a search for lower electronic states, 19 runs (112 to 158 atoms): 43 to 264 s each on 16 vCPUs (AMD EPYC, AMD EPYC 9755, Intel Xeon).", "r²SCAN+rVV10 relaxation of a molecule in our DFT code, with the learned potential PET-MAD choosing the steps (49 atoms): 60 s on 16 vCPUs (AMD EPYC).", "r²SCAN+rVV10 single point of a molecule in our DFT code, with a search for lower electronic states (49 atoms): 68 s on 16 vCPUs (AMD EPYC).", "search for the step's paths with the learned potential PET-MAD and D3(BJ) (158 atoms): 9,889 s on 16 vCPUs (AMD EPYC).", "searches for saddles and their ends with a learned potential, and not DFT, 3 runs (158 atoms): 46 to 525 s each on one shared H100.", "turning groups about their bonds, with no energies: 4 s on 4 vCPUs (AMD EPYC).", "r²SCAN+rVV10 relaxation of a molecule in our DFT code, with the learned potential PET-MAD choosing the steps, 3 runs (10 to 13 atoms): 36 to 50 s each on 8 vCPUs (AMD EPYC, AMD EPYC 9755, Intel Xeon).", "r²SCAN+rVV10 single point of a molecule in our DFT code, with a search for lower electronic states, 3 runs (10 to 13 atoms): 24 to 51 s each on 8 vCPUs (AMD EPYC, Intel Xeon).", "r²SCAN+rVV10 search for saddles and their ends in our DFT code, with the learned potential PET-MAD choosing the steps (158 atoms): 1,194 s on 16 vCPUs (AMD EPYC).", "rev-vdW-DF2 single point in our DFT code, with a search for lower electronic states, 2 runs (145 to 148 atoms): 71 to 75 s each on 16 vCPUs (AMD EPYC, Intel Xeon).", "RPBE single point in our DFT code, with a search for lower electronic states, 2 runs (145 to 148 atoms): 64 to 78 s each on 16 vCPUs (AMD EPYC, Intel Xeon).", "HSE06-D3(BJ) single point in our DFT code, with a search for lower electronic states (145 atoms): 203 s on 16 vCPUs (AMD EPYC 9R45).", "ωB97M-V single point in our DFT code, with a search for lower electronic states (145 atoms): 1,298 s on 16 vCPUs (AMD EPYC 9755).", "rev-vdW-DF2 single point of a molecule in our DFT code, with a search for lower electronic states, 2 runs (10 to 13 atoms): 26 to 34 s each on 8 vCPUs (AMD EPYC, AMD EPYC 9755).", "RPBE single point of a molecule in our DFT code, with a search for lower electronic states, 2 runs (10 to 13 atoms): 13 to 14 s each on 8 vCPUs (AMD EPYC, AMD EPYC 9755).", "HSE06-D3(BJ) single point of a molecule in our DFT code, with a search for lower electronic states, 2 runs (10 to 13 atoms): 42 to 52 s each on 8 vCPUs (AMD EPYC 9755, Intel Xeon).", "ωB97M-V single point of a molecule in our DFT code, with a search for lower electronic states, 2 runs (10 to 13 atoms): 76 to 103 s each on 8 vCPUs (AMD EPYC, AMD EPYC 9755).", "HSE06-D3(BJ) single point in our DFT code, with a search for lower electronic states (148 atoms): 20 s on one H200.", "ωB97M-V single point in our DFT code, with a search for lower electronic states (148 atoms): 35 s on one H200.", "rev-vdW-DF2 single points on 4 structures in our DFT code, with a search for lower electronic states (158 atoms): 467 s on 16 vCPUs (AMD EPYC 9755).", "RPBE single points on 4 structures in our DFT code, with a search for lower electronic states (158 atoms): 669 s on 16 vCPUs (Intel Xeon Platinum 8175M).", "HSE06-D3(BJ) single points on 4 structures in our DFT code, with a search for lower electronic states (158 atoms): 2,306 s on 16 vCPUs (AMD EPYC 9755).", "ωB97M-V single points on 4 structures in our DFT code, with a search for lower electronic states (158 atoms): 6,439 s on 16 vCPUs (AMD EPYC 9755).", "r²SCAN+rVV10 force constants by finite differences in our DFT code, 5 runs (145 to 158 atoms): 520 to 2,821 s each on 16 vCPUs (AMD EPYC, AMD EPYC 9755, Intel Xeon).", "r²SCAN+rVV10 force constants by finite differences in our DFT code, 2 runs (10 to 13 atoms): 182 to 203 s each on 8 vCPUs (AMD EPYC, AMD EPYC 9755)."]}